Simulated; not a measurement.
{"formula": "InAs", "space_group": "F-43m", "property": "a dopant's or impurity's charge states, levels and formation energy", "of": {"defect": "interstitial Ni"}, "series": ["Guests between the atoms in InAs (F-43m)", "Ni between the atoms in different crystals"], "results": {"r²SCAN+rVV10": {"method": {"name": "r²SCAN+rVV10 supercell at one k-point, searched from several starting structures in PBEsol, corrected for its size, and set against HSE06's band edges, with the energies of the states that are stable or nearly so from a larger supercell of 128 atoms at four k-points", "program": "VASP 6.6.1 for the supercells and the alignment of the band edges, and our DFT code for the host's permittivities, gap in HSE06 and competing phases, with our own scripts for the search, the relaxations and the size correction", "known_error": "As it's run here, against 10 measured levels of interstitials (all in Si or Ge), this method was 0.08 eV off on average, or 7% of the gap (18% at worst), where guessing mid-gap is 27% off. Any that it didn't find in the gap (2) count as at its edge. That passed our mark. For impurities of all sorts it missed our pass mark in Ge, since it lacked over a fifth of the levels and it often mistook the change from one guest to another: 29 levels were 24% of the gap off on average, and mostly too high. The tests of the method as it's run here weren't blind: the calculation, and our rules for which values count, were refined after results on those cases had been seen, though nothing was fitted to them. Formation energies were checked only for 8 interstitial 3d metals in Si, and were 0.43 eV (16%) from measured ones on average, and mostly too low.", "formation_energies": "They are VASP's, all lowered by 0.01 eV, which is our DFT code's difference from it on single points at a charge of +1, each with its own elements. That is because VASP's PAW files here are lighter."}, "values": {"host_band_gap_in_HSE06_eV": 0.43, "stable_charges": [1, 0], "further_charges_may_be_stable": true, "transition_levels": [{"charges": "+1/0", "above_valence_band_eV": null, "below_conduction_band_eV": null}], "formation_energy_with_fermi_level_at_valence_band_top_eV": {"+3": 2.04, "+2": 1.53, "+1": 1.3, "0": null}, "formation_energy_with_fermi_level_in_mid_gap_eV": 1.51, "growth_for_these_energies": {"favours_the_defect": "most", "chemical_potentials_from_elements_at_0_K_eV": {"Ni": -0.21}, "in_equilibrium_with": ["solid Ni₂In₃ from the Materials Project", "solid Ni₁₁As₈ from the Materials Project"]}, "unpaired_electrons": {"+1": 1}}, "bader_charges": {"method": "Bader's partition of r²SCAN+rVV10's density in our DFT code, on VASP's structures and spins, in units of e. They are usually much smaller than formal charges.", "by_the_cell's_charge": {"+1": {"guest": 0.14, "nearest_neighbours": [{"element": "In", "count": 3, "mean_charge": 0.82, "in_the_perfect_crystal": 0.84}, {"element": "As", "count": 3, "mean_charge": -0.82, "in_the_perfect_crystal": -0.84}]}}}, "second_code": {"method": "Our DFT code repeated the stable states in r²SCAN+rVV10 as single points on VASP's structures and spins, with its own PAW files and its own energies of the elements. It then searched each for a lower electronic state, with the spin free and the atoms held. The structures, the band edges, any change in a larger supercell and any hydrogen-like estimate are taken from the first calculation, so those aren't checked.", "formation_energy_from_the_elements_in_mid_gap": {"VASP_eV": 1.32, "dft_eV": 1.3, "difference_as_percent": -1.1}, "search_by_charge": {"+1": "It found no state more than 0.05 eV lower."}}}, "HSE06": {"method": {"name": "HSE06 supercell at one k-point, with the atoms relaxed from where r²SCAN+rVV10 left them after a search in PBEsol, and also from where the other hybrid did, and corrected for its size, with r²SCAN+rVV10's changes of energy in a larger supercell of 128 atoms at four k-points", "program": "Our DFT code, after the semilocal runs in VASP 6.6.1, with our own scripts for the search, the relaxations and the size correction", "known_error": "As it's run here, against 9 measured levels of interstitials (all in Si or Ge), this method was 0.13 eV off on average, or 12% of the gap (28% at worst), where guessing mid-gap is 26% off. Any that it didn't find in the gap (2) count as at its edge. That missed our pass mark, since it lacked over a fifth of the levels. It gave no value for 1 more. For impurities of all sorts it missed our pass mark in Ge, since it lacked over a fifth of the levels and it often mistook the change from one guest to another: 30 levels were 24% of the gap off on average, and mostly too high. The tests of the method as it's run here weren't blind: the calculation, and our rules for which values count, were refined after results on those cases had been seen, though nothing was fitted to them."}, "values": {"host_band_gap_eV": 0.43, "stable_charges": [1, 0], "further_charges_may_be_stable": true, "transition_levels": [{"charges": "+1/0", "above_valence_band_eV": null, "below_conduction_band_eV": null}]}}, "DD-RSH-CAM": {"method": {"name": "DD-RSH-CAM supercell at one k-point, with the atoms relaxed from where r²SCAN+rVV10 left them after a search in PBEsol, and also from where the other hybrid did, and corrected for its size, with r²SCAN+rVV10's changes of energy in a larger supercell of 128 atoms at four k-points", "program": "Our DFT code, after the semilocal runs in VASP 6.6.1, with our own scripts for the search, the relaxations and the size correction", "known_error": "As it's run here, against 9 measured levels of interstitials (all in Si or Ge), this method was 0.23 eV off on average, or 20% of the gap (54% at worst), and mostly too high, where guessing mid-gap is 26% off. Any that it didn't find in the gap (2) count as at its edge. That missed our pass mark, since it lacked over a fifth of the levels. It gave no value for 1 more. For impurities of all sorts it missed our pass mark in Ge, since it lacked over a fifth of the levels and it often mistook the change from one guest to another: 30 levels were 23% of the gap off on average, and mostly too high. The tests of the method as it's run here weren't blind: the calculation, and our rules for which values count, were refined after results on those cases had been seen, though nothing was fitted to them."}, "values": {"host_band_gap_eV": 0.53, "stable_charges": [2, 1, 0], "further_charges_may_be_stable": true, "transition_levels": [{"charges": "+2/+1", "above_valence_band_eV": 0.33, "below_conduction_band_eV": 0.21}, {"charges": "+1/0", "above_valence_band_eV": null, "below_conduction_band_eV": null}], "capture_of_a_carrier": {"charge_before": 1, "captures": "hole", "zero_phonon_line_eV": 0.33, "relaxation_energy_eV": 0.25, "mean_phonon_energy_meV": 20, "huang_rhys_factor": 12.5, "classical_barrier_to_nonradiative_capture_eV": 0.01, "emission_peak_if_radiative_eV": null, "emission_width_at_300_K_eV": null}}}}, "agreement": "The functionals r²SCAN+rVV10, HSE06 and DD-RSH-CAM agree that this defect can turn positive (a donor level), but not on its charges: in r²SCAN+rVV10 and HSE06 it is stable at a charge of +1 and 0; in DD-RSH-CAM at +2, +1 and 0. A level counts here however deep it is, and needn't dope the crystal. Further charges may be stable in each. No level has a value in two of them. Levels that aren't settled in r²SCAN+rVV10, HSE06 and DD-RSH-CAM are left out of this comparison, and may differ more. These results aren't independent: the hybrids start from r²SCAN+rVV10's structures and spins, or from each other's, and try no other charge, and r²SCAN+rVV10 takes HSE06's band edges. At a charge of +2 their spins differ, with a net moment of 0 μB in r²SCAN+rVV10, 2 μB in HSE06 and 2 μB in DD-RSH-CAM.", "formation_energy_from_the_elements_in_mid_gap": {"about": "The guest comes from its element at 0 K, and any atom that it replaces returns to its own, so no compound limits their chemical potentials. The Fermi level is in the middle of HSE06's gap, and each method has its own lowest charge there. The elements have r²SCAN's structures and magnetic orders in each method, but for weak moments and moves worth under 0.05 eV, and any change that r²SCAN found in a larger supercell is added in each. Unless it's noted otherwise, the r²SCAN and rev-vdW-DF2 values are VASP's, shifted by our DFT code's difference from it on single points in r²SCAN. The HSE06 value comes from the same code and supercells as its levels, with no dispersion forces. The rev-vdW-DF2 value comes from single points in VASP on r²SCAN's structures and spins, at each charge within 0.5 eV of the lowest in r²SCAN. HSE06's and rev-vdW-DF2's formation energies haven't been checked against measurements.", "r²SCAN+rVV10": {"program": "VASP, shifted towards our DFT code", "charge": 1, "energy_eV": 1.3}, "HSE06": {"no_value": "It isn't settled in this method."}, "rev-vdW-DF2": {"program": "VASP, shifted towards our DFT code", "charge": 1, "energy_eV": 1.24}, "agreement": {"on_the_sign": "they agree", "spread_eV": 0.06, "spread_as_percent_of_the_mean_size": 5}}, "explaining_quantities": {"about": "These are for the first supercell, and the charges that came out stable, except those whose energy is only an estimate. Each functional relaxes from the last one's structure, and stops once it's predicted to gain under 8 meV more (16 in r²SCAN, after its first step), so distances may be a few hundredths of an Å off its own minimum, or still the last one's. One k-point can split bonds that should be equal, by as much as 6% for a soft centre in a narrow gap, and so a splitting of that size doesn't show a real distortion. A guest's move off its site may be false too. Orbitals are Kohn–Sham ones at the supercell's one k-point, which misses the band edges, and count from that functional's own valence-band top with no correction for the cell's charge, so they aren't transition levels. The nearest atoms needn't all be bonded.", "host_band_edges_on_r²SCAN+rVV10's_structure_with_the_mean_potentials_aligned": {"r²SCAN+rVV10": {"valence_band_top_eV": 0.0, "conduction_band_bottom_eV": 0.13}, "HSE06": {"valence_band_top_eV": -0.16, "conduction_band_bottom_eV": 0.26}}, "host_static_permittivity_in_HSE06_principal_values": [14.7, 14.7, 14.7], "r²SCAN+rVV10": {"moments_and_shares": "within VASP's atomic spheres", "by_charge": {"+1": {"nearest_atoms_Å": {"As": [2.37, 2.46, 2.46], "In": [2.72, 2.73, 2.73]}, "largest_move_of_a_host_atom_Å": 0.15, "the_cell's_moment_μB": 1, "moment_on_the_guest_μB": 0.61, "highest_filled_orbital": {"eV": -0.04, "percent_on_the_guest": 9}, "lowest_empty_orbital": {"eV": 0.67, "percent_on_the_guest": 64}}}}, "HSE06": {"moments_and_shares": "Hirshfeld's and Voronoi's, in our DFT code", "by_charge": {"+1": {"is_settled": false, "nearest_atoms_Å": {"As": [2.42, 2.5, 2.5], "In": [2.76, 2.77, 2.78]}, "largest_move_of_a_host_atom_Å": 0.15, "the_cell's_moment_μB": 1, "moment_on_the_guest_μB": 0.84, "highest_filled_orbital": {"eV": -0.14, "percent_on_the_guest": 2}, "lowest_empty_orbital": {"eV": 1.86, "percent_on_the_guest": 5}}}}, "DD-RSH-CAM": {"moments_and_shares": "Hirshfeld's and Voronoi's, in our DFT code", "by_charge": {"+2": {"nearest_atoms_Å": {"As": [2.59, 2.59, 2.6, 2.63], "In": [3.14, 3.15, 3.16, 3.17, 3.18, 3.19]}, "largest_move_of_a_host_atom_Å": 0.13, "the_cell's_moment_μB": 2, "moment_on_the_guest_μB": 1.82, "highest_filled_orbital": {"eV": -0.2, "percent_on_the_guest": 0}, "lowest_empty_orbital": {"eV": 1.57, "percent_on_the_guest": 17}}, "+1": {"nearest_atoms_Å": {"As": [2.61, 2.61, 2.63, 2.68], "In": [3.03, 3.04, 3.05, 3.15, 3.15, 3.2]}, "largest_move_of_a_host_atom_Å": 0.1, "the_cell's_moment_μB": 1, "moment_on_the_guest_μB": 0.99, "highest_filled_orbital": {"eV": -0.16, "percent_on_the_guest": 1}, "lowest_empty_orbital": {"eV": 1.91, "percent_on_the_guest": 9}}}}}, "structure": {"host": {"relaxed_in": "r²SCAN+rVV10", "relaxed_by": "our DFT code", "cell": {"a": 6.082}, "sites": [["In", "4a", 0, 0, 0], ["As", "4c", 0.25, 0.25, 0.25]], "starting_structure": "a measured one from the Crystallography Open Database"}, "defect_in_r²SCAN+rVV10": {"supercell_vectors_Å": [[9.123, 0.0, -9.123], [0.0, 9.123, -9.123], [9.123, 9.123, 0.0]], "the_16_nearest_atoms_from_the_guest_by_charge_Å": {"+1": [["As", -0.9, -2.0, -0.89], ["As", -0.94, 0.94, 2.06], ["As", 2.06, 0.95, -0.94], ["In", 0.56, -0.45, -2.62], ["In", -2.63, -0.46, 0.56], ["In", 0.52, 2.63, 0.52], ["As", 2.12, -2.08, 2.12], ["In", 0.6, -3.58, 0.6], ["In", 3.61, -0.55, 0.59], ["In", 0.58, -0.56, 3.62], ["As", -1.01, 1.03, -4.06], ["As", -4.06, 1.03, -1.01], ["As", -1.01, 4.08, -1.01], ["In", -2.52, 2.54, -2.51], ["In", -2.47, -3.53, -2.47], ["As", 2.07, -2.05, -4.03]]}}}, "notes": {"on all the methods": ["Charges from +4 to 0 were calculated, in a supercell of 54 atoms whose images lie 12.9 Å apart. There, at one mean-value k-point, away from Γ, VASP relaxed 63 defect structures with PBEsol, and then, with r²SCAN+rVV10, the best at each charge that the defect held. A relaxation stops, often at its first step in the second functional, once it is predicted to gain under 4 meV more in the first or 8 meV in the second (16 after its first step), and that gain is counted. One that runs out of steps may have up to 50 meV left. The size correction (after Kumagai and Oba) uses a static permittivity of 14.7, from our DFT code's perturbation theory with HSE06. Of the structures in PBEsol, 36 began from random places, at charges of +2, +1 and 0. Where PBEsol left other forms near the best there, the lowest few were relaxed in r²SCAN+rVV10 too. That stage found no clearly lower state that is counted. Since the first supercell's size can decide between close structures, one more of them, at a charge of +1, was relaxed in r²SCAN+rVV10 in a larger one too. No clearly lower state came of that.", "Only its likeliest places and some random ones were calculated, so a lower one may have been missed.", "A guest that takes a host atom's site, and leaves that atom between the others, can count as this defect too, but the search often misses such forms. The values aren't compared with those of the two as separate defects, which may cost less.", "Only the nearest neighbours are listed, so longer bonds may be left out.", "Every value leaves out spin–orbit coupling, which in r²SCAN+rVV10 narrows the host's gap by 0.11 eV (80%).", "The host was relaxed with its symmetry kept. On a coarser k-mesh that both codes took, VASP's gap with the supercell's PAW files differs from our DFT code's in HSE06 by −0.006 eV (−1.5%), and in DD-RSH-CAM by −0.042 eV (−7.8%). The conduction-band bottom is set by our DFT code's gap, so depths below it from VASP's cells would change by as much against VASP's own.", "DD-RSH-CAM's share of exact exchange comes from the electronic permittivity in HSE06, since r²SCAN nearly closes the gap, and wasn't made self-consistent. Fitted to the screening in the random-phase approximation on r²SCAN's bands, its inverse range is 1.17 Å⁻¹.", "Spin–orbit coupling closes the host's gap in r²SCAN, or nearly does, and may invert its bands, so that gap's change may understate how far the edges move.", "The search can still miss a lower structure. In 91 settled defects of a random sample, twelve further random starting structures at each charge that they held lowered the least energy at some Fermi level by over 0.1 eV in 11, in r²SCAN's first supercell. The median of those falls was 0.4 eV (17% of the gap), and the largest 1.9 eV. Counting unstable charges too, 27 of 424 states fell by over 0.1 eV. This record's values include no such further random structures.", "To scale any error here, 0.1 eV is 23% of this crystal's gap in HSE06. The tests and other runs of ours that the methods' notes cite mostly used earlier builds of the programs."], "on r²SCAN+rVV10": ["Aligned by the mean electrostatic potential, HSE06's valence-band top lies 0.16 eV below r²SCAN+rVV10's, and its conduction-band bottom 0.14 eV above r²SCAN+rVV10's, whose gap is 0.13 eV with the supercell's settings. Unless it is said below, a deep level stays put while those edges move, so its depth changes by that edge's shift.", "With r²SCAN+rVV10, VASP also relaxed the states that are stable or nearly so in a larger supercell, of 128 atoms whose images lie 17.2 Å apart, and corrected them likewise. That changed their energies by +0.23 eV at +2, +0.09 eV at +1 and +0.10 eV at 0. In that cell they and the perfect crystal were last relaxed with four k-points in place of one, which by itself changed their energies by up to 0.15 eV. The results include those changes, while the structures are the first cell's. Any other charge takes the change of the nearest one that was repeated. Counting from the valence-band top, the first cell alone gave (+1/0) not settled.", "Where one more hole or electron leaves the structure and the other spins much as they were, the number of such carriers that are taken to move with their band edge grows by at most one, and beyond the stable charges it doesn't fall. ", "The level (+1/0) isn't given: a further electron may well be held like the one before it, but this method can't show how deeply. It isn't known whether the defect can turn negative.", "At a charge of +1, with one unpaired electron and 71% of the atoms' spin on one Ni, it has 3 As at 2.37 to 2.46 Å and 3 In at 2.73 Å.", "From its element at 0 K, whatever else that would form, it costs 0.21 eV less.", "Where Ni has a partly filled d or f shell, its levels are less sure, since r²SCAN misplaces such a shell.", "These further numbers aren't settled. By r²SCAN+rVV10's own states, at +4, +3, +2, +1 and 0, (+1/0) lies 0.09 eV inside the conduction band.", "These numbers aren't settled, and are only for information. With the Fermi level at the valence-band top, the formation energy came out at 1.72 eV or less at a charge of 0. A bound isn't a run's energy, but that of the next charge with a weakly bound carrier added.", "With the Fermi level at the valence-band top, the formation energy is 3.01 eV at a charge of +4. By these runs that charge is never stable, and in a larger cell the defect may not keep it.", "At a charge of +3, where it isn't stable, the last carriers may be the band's own, which only so small a cell holds near the defect.", "The chemical potentials rest on energies at 0 K in r²SCAN+rVV10, by our DFT code, of the elements, the host and any competing phases, each relaxed within its symmetry and searched for lower magnetic states in small cells. Those phases were picked from lists of known and predicted crystals by earlier calculations and learned potentials' estimates, so one may have been missed. Unmeasured cells that seem to be only the host with a little of the guest weren't counted."], "on HSE06": ["Our DFT code then relaxed the perfect cell and eight of the defect's structures in HSE06, on the same lattice but without dispersion forces. The perfect cell's atoms hardly moved. The valence-band top is the perfect cell's highest level, moved by HSE06's step from its k-point to the true top, and the gap of 0.4 eV is HSE06's by our DFT code.", "At each structure's end our DFT code searched for a lower electronic state, with the net spin free. The atoms were held in that search, so it can miss a state that is lower only once they have moved. For the states that count it found none more than 0.03 eV lower.", "At a charge of +2 the defect was also relaxed from the structure and spin that it has in DD-RSH-CAM, which gave the state that counts, whose gain on relaxing is from there. At a charge of +1 the defect was also relaxed from the structure and spin that it has in DD-RSH-CAM, which gave no clearly lower state that it holds tightly.", "With r²SCAN+rVV10, VASP also relaxed the states that are stable or nearly so in a larger supercell, of 128 atoms whose images lie 17.2 Å apart, and corrected them likewise. That changed their energies by +0.23 eV at +2, +0.09 eV at +1 and +0.10 eV at 0. In that cell they and the perfect crystal were last relaxed with four k-points in place of one, which by itself changed their energies by up to 0.15 eV. HSE06 wasn't run in that cell, and its energies at those charges are given the same changes. Any other charge takes the change of the nearest one that was repeated.", "As the Fermi level rises through the gap, the defect's charge goes from +1 to 0. (+1/0) isn't settled: at a charge of 0, a further electron may well be held like the one before it, but this method can't show by how much. It isn't known whether the defect can turn negative.", "Counting from the valence-band top, the study from r²SCAN+rVV10's energies, in the same gap, has (+1/0) not settled.", "At a charge of +1, with one unpaired electron and 83% of the atoms' spin on one Ni, it has 3 As at 2.42 to 2.50 Å and 3 In at 2.77 Å.", "In HSE06 some of the charge is in a band at a charge of +4 and +3, so those are left out.", "The defect's own relaxation in HSE06 gained 0.03 eV at +2, 0.05 eV at +1 and 0.01 eV at 0.", "Where Ni has a partly filled d or f shell, its levels are less sure, since its starting structures and spins come from semilocal functionals, and a hybrid too can misplace such a shell.", "These further numbers aren't settled. By HSE06's own states, at +4, +3, +2, +1 and 0, (+1/0) lies 0.53 eV inside the conduction band."], "on DD-RSH-CAM": ["Our DFT code then relaxed the perfect cell and seven of the defect's structures in DD-RSH-CAM, on the same lattice but without dispersion forces. The perfect cell's atoms hardly moved. The valence-band top is the perfect cell's highest level, moved by DD-RSH-CAM's step from its k-point to the true top, and the gap of 0.5 eV is DD-RSH-CAM's by our DFT code. DD-RSH-CAM's share of exact exchange falls from 100% at short range to 8% at long range, which is the inverse of the crystal's electronic permittivity, and is half way between at 0.4 Å.", "At each structure's end our DFT code searched for a lower electronic state, with the net spin free. The atoms were held in that search, so it can miss a state that is lower only once they have moved. At a charge of +2 the state that counts is that search's, with two unpaired electrons, and lies 2.07 eV below the state with no net spin from which the search began, which is part of its gain on relaxing. At a charge of 0 that search didn't finish.", "At a charge of +1 the defect was also relaxed from the structure and spin that it has in HSE06, which didn't finish soundly.", "With r²SCAN+rVV10, VASP also relaxed the states that are stable or nearly so in a larger supercell, of 128 atoms whose images lie 17.2 Å apart, and corrected them likewise. That changed their energies by +0.23 eV at +2, +0.09 eV at +1 and +0.10 eV at 0. In that cell they and the perfect crystal were last relaxed with four k-points in place of one, which by itself changed their energies by up to 0.15 eV. DD-RSH-CAM wasn't run in that cell, and its energies at those charges are given the same changes. Any other charge takes the change of the nearest one that was repeated.", "As the Fermi level rises through the gap, the defect's charge goes from +2 to +1, then 0. (+2/+1) lies 0.33 eV above the valence-band top and 0.21 eV below the conduction-band bottom. (+1/0) isn't settled: at a charge of 0, a further electron may well be held like the one before it, but this method can't show by how much. It isn't known whether the defect can turn negative.", "Counting from the valence-band top, the study from r²SCAN+rVV10's energies, in HSE06's gap of 0.4 eV, has (+1/0) not settled.", "At a charge of +2, with two unpaired electrons and 91% of the atoms' spin on one Ni, it has 4 As at 2.59 to 2.63 Å and 3 In at 3.15 Å. At a charge of +1, with one unpaired electron and 97% of the atoms' spin on one Ni, it has 4 As at 2.61 to 2.68 Å and 5 In at 3.03 to 3.15 Å.", "In DD-RSH-CAM some of the charge is in a band at a charge of +4 and +3, so those are left out.", "The defect's own relaxation in DD-RSH-CAM gained 2.28 eV at +2, 0.29 eV at +1 and 0.02 eV at 0.", "At a charge of +1 the defect can capture a hole from the valence-band top, which frees 0.33 eV. The atoms then move, by 2.4 amu^½ Å in mass-weighted distance, and give 0.25 eV to phonons, so the emission peaks at 0.08 eV. Of that relaxation, 0.08 eV is the correction for the cell's size, mostly for the ions' polarisation beyond it. The motion and its forces are only those within the cell. By the forces that set off that motion, the phonons' mean energy is 20 meV, and so the Huang–Rhys factor is 12. That makes the band 0.16 eV wide at half its height in the cold, and 0.27 eV at 300 K. The two states' parabolas cross 0.01 eV up, which is the classical barrier to capture without light. Any error in DD-RSH-CAM's gap passes into these energies. Stiff modes rule the phonons' mean energy, so the Huang–Rhys factor is a lower bound. This isn't the light of a transition within Ni's own d or f shells, which wasn't calculated. By these energies so much of what the capture frees goes to phonons that it would hardly give light, so its peak and width are only for information. This hybrid's light, as it's calculated here, wasn't checked against measurement. This capture's relaxation rests on one k-point in the first supercell, and has no usable check on more. ", "Where Ni has a partly filled d or f shell, its levels are less sure, since its starting structures and spins come from semilocal functionals, and a hybrid too can misplace such a shell.", "These further numbers aren't settled. By DD-RSH-CAM's own states, at +4, +3, +2, +1 and 0, (+1/0) lies 2.05 eV inside the conduction band."]}, "run_times": ["HSE06 single point, with a search for lower states, in our DFT code (54 atoms): 248 s on 8 vCPUs (AMD EPYC).", "HSE06 relaxation, with a search for lower states, in our DFT code, 9 runs (54 to 55 atoms): 151 to 7,347 s each on 8 vCPUs (AMD EPYC, Intel Xeon).", "HSE06 band edges of the host in our DFT code (2 atoms): 17 s on 16 vCPUs (Intel Xeon).", "DD-RSH-CAM single point, with a search for lower states, in our DFT code, 2 runs (54 to 55 atoms): 316 to 16,581 s each on 8 vCPUs (AMD EPYC, Intel Xeon).", "DD-RSH-CAM relaxation, with a search for lower states, in our DFT code, 7 runs (54 to 55 atoms): 162 to 19,550 s each on 8 vCPUs (AMD EPYC, Intel Xeon).", "DD-RSH-CAM band edges of the host in our DFT code (2 atoms): 13 s on 16 vCPUs (AMD EPYC).", "DD-RSH-CAM relaxation, with a search for lower states, in our DFT code, which ended unfinished: 21,708 s on 8 vCPUs (Intel Xeon).", "HSE06 single point of a reference in our DFT code (1 atoms): 94 s on 8 vCPUs (AMD EPYC).", "r²SCAN+rVV10 single point, with a search for lower states, in our DFT code, 2 runs (54 to 55 atoms): 75 to 263 s each on 8 vCPUs (AMD EPYC, Intel Xeon).", "r²SCAN+rVV10 single point of a reference in our DFT code (1 atoms): 5 s on 8 vCPUs (AMD EPYC)."]}